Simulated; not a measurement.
{"formula": "Ba8Ag3Au2", "space_group": "Cmmm", "property": "magnetic ground state among collinear orders", "method": {"name": "r²SCAN", "program": "dft", "known_error": "On metals with no moment on V to Ni or in an f shell in our tests, it told rightly whether a magnet has a net moment or is an antiferromagnet in 4 of 7, gave moments to 7 of 18 that have no magnetic order, and made weak magnets' moments several times too large. Its competing phases and elements may have used any of our builds. Put on one zero, their energies agreed within 0.13 meV per atom in nine of ten, but about one magnetic run in fifty ended in another state."}, "notes": ["The moments are spins alone, and a site's is that within a sphere whose radius is about 0.4 of its atom's shortest bond.", "A label such as Ag2 counts that element's sites, in the structure's order.", "The values with spin–orbit coupling rest on a further run, with no atom moved and the spins started along c. All the others leave it out.", "The polarisation is averaged over about 0.1 eV."], "caution": "Some of these results are doubtful; see the notes after them.", "structure": {"cell": {"a": 11.433, "b": 16.049, "c": 5.685}, "sites": [["Ba", "4i", 0, 0.1287, 0], ["Ba", "4i", 0, 0.3739, 0], ["Ba", "8q", 0.2464, 0.3723, 0.5], ["Ag", "2c", 0.5, 0, 0.5], ["Ag", "4g", 0.2496, 0, 0], ["Au", "4j", 0, 0.2471, 0.5]], "relaxed_in": "r²SCAN", "starting_structure": "a calculated one from the Alexandria database"}, "values": {"magnetic_order": "ferromagnetic", "kind_of_order_is_decided_in_this_method": false, "net_moment_μB_per_formula_unit": 0.48, "magnetisation_T": 0.011, "site_moments_μB": {"Ag2": -0.04, "Au": 0.09}, "spin_polarisation_at_fermi_level_percent": 19, "with_spin_orbit": {"net_spin_moment_μB_per_formula_unit": 0.06}, "without_it_on_the_same_k_points": {"net_spin_moment_μB_per_formula_unit": 0.15}, "list_of_orders": [{"order": "parallel spins", "energy_meV_per_magnetic_atom": 0}, {"order": "no moments", "energy_meV_per_magnetic_atom": 12.1}]}, "ground_state": {"method": "r²SCAN", "program": "dft", "energy_above_hull_meV_per_atom": 48}, "notes_on_the_results": {"notes": ["By their coarse meshes of k-points, the list's energies can be several meV off.", "The magnetic order is undecided, since no order with opposed spins was tried. The values are for parallel spins. DFT often gives a metal weak moments that the real one lacks, so this one's may not be real.", "This is the lowest state found from two collinear starts. The list's distances and energies, per Au, are from rougher runs with fewer k-points, on the structure relaxed from parallel spins. With the two compared states relaxed and with the full k-points, the best other state lies 11.0 meV per Au higher.", "Its states at the Fermi level have no value with spin–orbit coupling, since the ground state and the further runs with it and without it don't all have the same net moment, which may or may not be the coupling's doing."]}}